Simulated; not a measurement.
{"material": "amorphous Hf₅₈Al₃₀Zr₁₂ oxide", "family": "amorphous high-κ oxides", "design": {"base": "Hf", "second": "Al", "second_percent": 30, "third": "Zr", "third_percent": 12, "fourth": null, "fourth_percent": 0, "nitrogen": 0}, "nominal_atomic_percent": {"Al": 10.53, "Hf": 20.35, "O": 64.91, "Zr": 4.21}, "method": "One cell of this glass, which learned potentials quenched from the melt and DFT then relaxed. One cell's values scatter about the glass's. Springs kept the hot anions from pairing. So fast a quench leaves more disorder than a real glass has, and the composition may really crystallise or unmix. VASP then calculated the cells in r²SCAN+rVV10 at one k-point, without spin. A cell counts as relaxed if no force is over 0.15 eV/Å. A learned potential proposes how the ions follow a strain or a field, and directions in which it slides are pinned. That can leave one cell's modulus a fifth too high. The moduli are Voigt's averages, an upper bound. Neighbours are counted within 1.32 times the cation's usual distance to its three nearest anions, and their means are over the cations. The mean bond length averages each kind of bond's median. The formation energy is from the elements' crystals and molecules, whose runs had their own cutoff and k-meshes, with no correction. The electrons' responses are plain r²SCAN's. The spectrum is of independent electrons on a finer mesh, with the empty bands raised by HSE06's shift. Tauc's line is fitted where α is 30,000 to 200,000 per cm, and no gap is given where it ends well below the cells' lowest transitions. The index is at 633 nm, from ε∞ in a finite field, with that spectrum's dispersion.", "check_against_measurements": {"summary": "Against measurements on dense films and bulk glasses of oxides and oxynitrides, this method's mean error, and its root-mean-square error in a change, were: density 1% low and 5% (45 cases); Young's modulus 18% low and 21% (29 cases); index 1% high and 3% (34 cases); dielectric constant κ 3% low and 37% (76 cases); Tauc gap 13% low and 23% (31 cases, and 1 with no value). Over amorphous materials of all sorts, they were 1% high and 2% for 50 bond lengths, and 1% high and 13% for 53 coordination numbers. No formation energy or thermal conductivity was compared.", "properties": {"density": {"bar": "met", "least_change_taken_as_resolved": "12%"}, "Young's modulus": {"bar": "missed, with an error in a change of 21% (23% among films), against a bar of 11% and 64% for predicting no change", "least_change_taken_as_resolved": "26%"}, "refractive index": {"bar": "missed, with an error in a change of 4.1% among films, against a bar of 3.5% and 19% for predicting no change", "least_change_taken_as_resolved": "7%"}, "dielectric constant κ": {"bar": "missed, with an error in a change of 37% (45% among films), against a bar of 15% and 90% for predicting no change", "least_change_taken_as_resolved": "57%"}, "Tauc gap": {"bar": "missed, with an error in a change of 23%, against a bar of 9% and 39% for predicting no change", "least_change_taken_as_resolved": "26%"}, "mean bond length": {"bar": "missed, with an error in a change of 2.7% among films, against a bar of 2% and 22% for predicting no change", "least_change_taken_as_resolved": "4%"}, "mean coordination number": {"bar": "missed, with an error in a change of 13% (15% among films), against a bar of 10% and 69% for predicting no change", "least_change_taken_as_resolved": "17%"}}}, "atoms_in_the_cell": {"Al": 10, "Hf": 20, "O": 63, "Zr": 4}, "density_g_per_cm3": 7.559, "youngs_modulus_gpa": 151.703, "mean_coordination": 5.882, "mean_bond_length_angstrom": 2.043, "formation_energy_ev_per_atom": -3.571, "static_dielectric_constant": 16.191, "refractive_index": 2.014, "tauc_gap_ev": 5.54, "bulk_modulus_gpa": 131.422, "shear_modulus_gpa": 58.008, "electronic_dielectric_constant": 3.947, "hse06_gap_between_levels_at_gamma_ev": 5.42, "failures": [], "structure_from_the_learned_potential": {"cubic_cell_side_angstrom": 10.474, "positions_angstrom": {"Al": [[0.447, 4.698, 2.82], [3.317, 6.123, 3.592], [0.041, 1.015, 4.063], [0.945, 8.492, 3.383], [10.248, 5.495, 5.575], [4.0, 8.906, 3.349], [2.829, 4.787, 7.056], [3.698, 7.315, 8.885], [9.003, 6.938, 3.433], [5.301, 4.844, 9.181]], "Hf": [[5.158, 10.463, 8.495], [5.014, 8.424, 6.0], [5.766, 4.048, 1.59], [7.756, 5.822, 7.13], [6.195, 7.569, 0.725], [0.395, 0.138, 8.516], [0.054, 1.981, 0.809], [7.419, 2.44, 9.225], [3.009, 9.472, 0.688], [2.458, 0.462, 5.978], [0.231, 3.266, 7.657], [10.185, 8.658, 6.056], [8.054, 9.053, 9.147], [8.188, 3.506, 4.809], [0.726, 6.73, 8.785], [3.119, 2.947, 3.904], [5.548, 0.885, 1.85], [10.162, 8.656, 0.711], [7.448, 9.451, 3.31], [2.889, 2.07, 9.656]], "O": [[8.849, 3.106, 0.013], [3.367, 0.789, 7.772], [4.516, 3.845, 10.409], [0.179, 7.159, 4.493], [5.453, 2.176, 8.31], [4.798, 5.524, 2.75], [6.886, 2.253, 5.882], [0.231, 3.918, 1.305], [4.321, 6.689, 4.958], [3.454, 9.412, 5.071], [7.076, 4.19, 3.263], [1.305, 9.263, 1.776], [6.552, 7.135, 6.134], [5.668, 8.786, 4.029], [6.595, 9.626, 1.504], [1.638, 1.726, 4.321], [3.787, 10.412, 2.452], [9.113, 4.301, 6.563], [2.096, 2.124, 0.989], [7.288, 7.246, 2.901], [3.564, 4.175, 5.433], [9.155, 9.797, 7.466], [9.639, 5.813, 2.316], [10.149, 4.136, 4.264], [10.017, 6.811, 6.941], [4.449, 8.133, 1.566], [1.934, 0.029, 9.8], [0.18, 6.692, 0.261], [10.216, 4.942, 8.98], [2.356, 3.46, 8.201], [5.027, 6.506, 9.713], [6.782, 0.812, 3.427], [6.074, 10.081, 6.61], [7.04, 5.468, 0.706], [9.547, 8.546, 2.75], [4.625, 2.656, 2.629], [9.576, 0.032, 10.281], [1.293, 9.367, 7.045], [7.188, 0.45, 8.732], [4.369, 0.524, 10.387], [9.155, 1.642, 5.002], [6.067, 8.878, 9.61], [10.353, 8.539, 9.11], [4.556, 4.754, 7.614], [0.681, 9.835, 4.557], [2.565, 7.698, 3.3], [8.912, 2.033, 7.875], [4.231, 8.618, 7.836], [8.264, 8.03, 0.431], [2.156, 4.818, 3.256], [0.693, 2.079, 9.309], [2.546, 6.347, 7.94], [7.883, 7.205, 8.471], [1.143, 4.724, 6.415], [8.482, 9.423, 5.121], [4.015, 1.748, 5.332], [8.456, 5.994, 4.889], [6.518, 2.273, 0.719], [2.483, 7.884, 9.989], [0.812, 1.417, 6.858], [6.51, 4.597, 5.766], [7.0, 4.427, 8.59], [9.977, 1.071, 2.44]], "Zr": [[5.142, 3.078, 6.488], [9.189, 5.122, 0.383], [6.231, 6.031, 4.278], [7.912, 0.614, 6.387]]}}, "structure_relaxed_by_dft": {"cubic_cell_side_angstrom": 10.462, "positions_angstrom": {"Al": [[0.446, 4.678, 2.808], [3.309, 6.085, 3.613], [0.037, 1.001, 4.052], [0.951, 8.463, 3.393], [10.23, 5.494, 5.552], [4.008, 8.87, 3.346], [2.828, 4.808, 7.015], [3.68, 7.313, 8.878], [8.985, 6.916, 3.415], [5.292, 4.845, 9.17]], "Hf": [[5.144, 10.45, 8.489], [5.005, 8.412, 6.002], [5.766, 4.048, 1.592], [7.764, 5.821, 7.127], [6.188, 7.565, 0.727], [0.402, 0.155, 8.495], [0.082, 1.957, 0.784], [7.414, 2.437, 9.214], [3.0, 9.48, 0.702], [2.452, 0.465, 5.971], [0.244, 3.27, 7.631], [10.159, 8.648, 6.048], [8.047, 9.051, 9.137], [8.172, 3.493, 4.802], [0.718, 6.747, 8.777], [3.113, 2.929, 3.881], [5.546, 0.891, 1.852], [10.153, 8.67, 0.715], [7.449, 9.434, 3.29], [2.933, 2.114, 9.636]], "O": [[8.86, 3.079, 10.459], [3.325, 0.785, 7.797], [4.488, 3.83, 10.379], [0.176, 7.129, 4.494], [5.407, 2.177, 8.322], [4.788, 5.499, 2.759], [6.872, 2.256, 5.901], [0.241, 3.896, 1.296], [4.317, 6.69, 4.962], [3.454, 9.404, 5.068], [7.07, 4.178, 3.246], [1.309, 9.235, 1.8], [6.554, 7.13, 6.143], [5.677, 8.762, 4.037], [6.559, 9.614, 1.502], [1.636, 1.706, 4.301], [3.796, 10.394, 2.459], [9.102, 4.294, 6.547], [2.125, 2.126, 0.993], [7.275, 7.229, 2.885], [3.571, 4.194, 5.393], [9.146, 9.786, 7.457], [9.623, 5.788, 2.303], [10.123, 4.123, 4.248], [9.977, 6.799, 6.936], [4.442, 8.111, 1.577], [1.886, 0.027, 9.839], [0.165, 6.702, 0.258], [10.219, 4.936, 8.957], [2.374, 3.467, 8.145], [5.01, 6.503, 9.704], [6.784, 0.812, 3.433], [6.058, 10.07, 6.606], [7.031, 5.45, 0.69], [9.539, 8.525, 2.756], [4.639, 2.653, 2.63], [9.561, 0.054, 10.258], [1.283, 9.341, 7.045], [7.174, 0.461, 8.71], [4.363, 0.527, 10.375], [9.145, 1.638, 4.994], [6.059, 8.875, 9.597], [10.325, 8.544, 9.104], [4.559, 4.776, 7.592], [0.672, 9.814, 4.561], [2.564, 7.666, 3.328], [8.927, 2.027, 7.875], [4.211, 8.62, 7.837], [8.247, 8.071, 0.454], [2.153, 4.783, 3.246], [0.731, 2.094, 9.281], [2.536, 6.355, 7.916], [7.888, 7.174, 8.51], [1.143, 4.731, 6.379], [8.461, 9.416, 5.113], [3.994, 1.759, 5.343], [8.442, 5.99, 4.879], [6.517, 2.284, 0.709], [2.473, 7.882, 9.988], [0.808, 1.412, 6.823], [6.519, 4.596, 5.757], [6.983, 4.407, 8.572], [9.968, 1.044, 2.423]], "Zr": [[5.127, 3.088, 6.492], [9.195, 5.093, 0.375], [6.225, 6.028, 4.28], [7.896, 0.616, 6.378]]}}, "run_times": ["melt and quench on the learned potential PET-MAD-S 1.6 (with VASP's single points, to correct its pressure), 6 runs (97 to 102 atoms): 5,298 to 9,343 s each on 4 vCPUs (AMD EPYC).", "r²SCAN+rVV10 relaxation in VASP, 6 runs (97 to 102 atoms): 247 to 1,088 s each on 16 vCPUs (AMD EPYC, Intel Xeon).", "r²SCAN response to a field in VASP, 4 runs (97 to 102 atoms): 731 to 1,712 s each on 16 vCPUs (AMD EPYC, Intel Xeon).", "r²SCAN+rVV10 force constants in VASP, 4 runs (97 to 102 atoms): 454 to 725 s each on 16 vCPUs (AMD EPYC, Intel Xeon).", "r²SCAN+rVV10 elastic constants in VASP, 4 runs (97 to 102 atoms): 916 to 2,188 s each on 16 vCPUs (AMD EPYC, Intel Xeon).", "HSE06 levels in VASP, 4 runs (97 to 102 atoms): 140 to 167 s each on 16 vCPUs (AMD EPYC, Intel Xeon).", "r²SCAN optical spectrum in VASP, 4 runs (97 to 102 atoms): 523 to 1,137 s each on 16 vCPUs (AMD EPYC).", "r²SCAN+rVV10 elastic constants in VASP, with no result, 2 runs: 894 to 960 s each on 16 vCPUs (AMD EPYC, Intel Xeon)."]}